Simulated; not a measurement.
{"formula": "MgCr2F12", "space_group": "P-1", "property": "magnetic ground state among collinear orders", "method": {"name": "r²SCAN+U+rVV10 (U = 1 eV on Cr)", "program": "dft", "known_error": "On oxides and halides with a U in our tests, it told rightly whether a magnet has a net moment or is an antiferromagnet in 158 of 184, missed measured ordered moments by 0.3 μB on average, and gave an order to 10 of 11 that really have none. Its competing phases and elements may have used one too. Put on one zero, their energies agreed within 0.13 meV per atom in nine of ten, but about one magnetic run in fifty ended in another state."}, "notes": ["The moments are spins alone, and a site's is that within a sphere whose radius is about 0.4 of its atom's shortest bond.", "A label such as F4 counts that element's sites, in the structure's order.", "In our tests on five chlorides and bromides, the gap in r²SCAN with a U was up to 1.5 eV too narrow. We have tested no fluoride, whose gap may be several eV too narrow."], "caution": "Some of these results are doubtful; see the notes after them.", "values": {"magnetic_order": "ferromagnetic", "kind_of_order_is_decided_in_this_method": false, "net_moment_μB_per_formula_unit": 2.0, "magnetisation_T": 0.13, "site_moments_μB": {"Cr": 0.84, "F4": -0.04}, "list_of_orders": [{"order": "parallel spins", "energy_meV_per_magnetic_atom": 0}, {"order": "spins opposed in none of the Cr–Cr pairs at 4.54 Å, none at 4.76 Å, all at 4.93 Å and none at 5.02 Å", "energy_meV_per_magnetic_atom": 0.2}, {"order": "spins opposed in none of the Cr–Cr pairs at 4.54 Å, all at 4.76 Å, all at 4.93 Å and none at 5.02 Å", "energy_meV_per_magnetic_atom": 0.9}, {"order": "spins opposed in none of the Cr–Cr pairs at 4.54 Å, none at 4.76 Å, none at 4.93 Å and all at 5.02 Å", "energy_meV_per_magnetic_atom": 1.1}, {"order": "spins opposed in all of the Cr–Cr pairs at 4.54 Å, all at 4.76 Å, none at 4.93 Å and all at 5.02 Å", "energy_meV_per_magnetic_atom": 1.3}]}, "structure": {"cell": {"a": 4.826, "b": 5.137, "c": 8.363, "alpha": 74.29, "beta": 89.72, "gamma": 63.17}, "sites": [["Mg", "1a", 0, 0, 0], ["Cr", "2i", 0.2661, 0.5094, 0.7357], ["F", "2i", 0.0092, 0.7369, 0.8632], ["F", "2i", 0.0072, 0.2719, 0.4403], ["F", "2i", 0.072, 0.2725, 0.8034], ["F", "2i", 0.4337, 0.7437, 0.7068], ["F", "2i", 0.4533, 0.7403, 0.0701], ["F", "2i", 0.5025, 0.2625, 0.6337]], "relaxed_in": "r²SCAN+U+rVV10 (U = 1 eV on Cr)", "starting_structure": "a calculated one from the Materials Project"}, "ground_state": {"method": "r²SCAN+U+rVV10", "program": "dft", "energy_above_hull_meV_per_atom": 0}, "notes_on_the_results": {"notes": ["By their coarse meshes of k-points, the list's energies can be several meV off.", "The magnetic order is undecided, since the lowest states are too close to rank with confidence. One of them has opposed spins and no net moment, and the values are for another.", "This is the lowest state found from 17 collinear starts. The list's distances and energies, per Cr, are from rougher runs with fewer k-points, on the structure relaxed from parallel spins. With the full k-points, and relaxed only where that promised a gain, the best other state lies 0.2 meV per Cr higher. The gap depends on the order: in r²SCAN+U+rVV10 and on the same k-points, another state, with opposed spins and no net moment, has a gap that is 0.06 eV wider. In the rougher runs, an opposed order at +1.7 meV per Cr has a gap in r²SCAN+U+rVV10 that is 0.19 eV wider than parallel spins'. The list leaves out further states, from +1.1 up.", "The electrons with a U may settle in several states, and this is the lowest that a search found in this cell."]}}